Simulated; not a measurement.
{"formula": "TbRu3B2", "space_group": "P6/mmm", "property": "Mössbauer parameters", "of": {"nucleus": "99Ru"}, "method": {"name": "r²SCAN", "program": "our DFT code", "known_error": "In our tests its isomer shifts missed 11 measured ones by 0.06 mm/s on average, of a range of 1.9."}, "notes": ["The parameters are for atoms at rest. Velocities are for the γ ray of 89.4 keV. The coupling is eQVzz, for the excited level's tabulated quadrupole moment Q of +231 mb (Stone, IAEA, INDC(NDS)-0833, 2021).", "The isomer shift is against Ru metal, from the density at the nucleus by a straight line that is fitted to the measured shifts of 11 sites. Four of those are complex ions, which we calculated in salts of our own choice. We haven't compared this nucleus's calculated couplings with measured ones. Any hyperfine field from the 4f moments of Tb is left out.", "Where the asymmetry is near 1, the signs and Vzz's axis say little.", "The remaining notes are on the crystal's structure and ground state.", "Tb is calculated as trivalent, with its 4f electrons held in the core, so their moment and levels are left out. Its PAW file is pslibrary's, regenerated with an added f projector that was set by agreement with VASP."], "values": {"sites": {"Ru": {"isomer_shift_mm_per_s": -0.17, "quadrupole_coupling_mm_per_s": -0.52, "Vzz_1e21_V_per_m2": -6.7, "asymmetry": 0.81, "Vzz_axis": "at right angles to c"}}}, "structure": {"cell": {"a": 5.478, "c": 3.018}, "sites": [["Tb", "1a", 0, 0, 0], ["Ru", "3g", 0.5, 0, 0.5], ["B", "2c", "1/3", "2/3", 0]], "relaxed_in": "r²SCAN", "starting_structure": "a measured one from the Crystallography Open Database"}, "ground_state": {"method": "r²SCAN", "program": "our DFT code", "energy_above_hull_meV_per_atom": 3, "magnetic_order_without_4f_moments": "none"}, "notes_on_the_results": {"notes": ["By Löwdin's projections, Ru's d orbitals hold 7.24 electrons, and dxy + dx²−y² − (dxz + dyz)/2 − dz² is +0.27, with z along the axis of Vzz. These counts move charge from anions to cations, so they compare only between sites with like neighbours, and to about 0.03 electron. A positive imbalance makes Vzz more positive, but uneven p orbitals, which aren't counted, often outweigh it."]}, "run_times": {"this_property": ["Our DFT code, r²SCAN single point with electric field gradients, 2 runs (6 atoms): 14 s (3,024 k-points) and 26 s (6,075 k-points) on 4 vCPUs (AMD EPYC).", "Our DFT code, r²SCAN single point (6 atoms, 1,296 k-points): 12 s on 4 vCPUs (AMD EPYC).", "Together these used 3.5 vCPU-minutes."]}}